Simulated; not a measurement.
{"formula": "Sr3Ti2O5F4", "space_group": "I4/mmm", "property": "surface energy and band edges", "of": {"face": "(1 0 1)", "termination": "half a plane of Sr, with O at 0.32 Å beneath it as cut"}, "method": {"name": "r²SCAN on a slab, with HSE06 for the band edges that are marked so", "program": "dft", "known_error": "In our tests on ten faces, ionisation energies were on average 0.4 eV off in HSE06 and 0.8 in r²SCAN, and up to 1.1 and 1.7 too low (MgO), and seven faces' affinities 0.3 and 0.4 eV off on average, and up to 0.9 and 1.2; the surface energy is untested."}, "notes": ["The cut leaves half of one plane on each side, and a face that ends in a whole plane can have very different values.", "The cut breaks 17.5 Sr–O (2.75 to 3.05 Å), 13.1 Sr–F (2.45 to 2.78 Å) and 4.4 Ti–O (1.94 Å) bonds per nm², for the two new faces together.", "The slab is bare and stoichiometric. A learned potential (PET-OMat) chose its cut and starting positions, from which r²SCAN relaxed it, with its middle held. A reconstruction may have been missed.", "The remaining notes are on the crystal's structure and ground state.", "The gap in r²SCAN is typically 20 to 30% too narrow, by our tests."], "caution": "Some of these results are doubtful; see the notes after them.", "structure": {"cell": {"a": 3.889, "c": 23.202}, "sites": [["Sr", "2a", 0, 0, 0], ["Sr", "4e", 0, 0, 0.186], ["Ti", "4e", 0, 0, 0.4174], ["O", "2b", 0, 0, 0.5], ["O", "8g", 0, 0.5, 0.0845], ["F", "4d", 0, 0.5, 0.25], ["F", "4e", 0, 0, 0.3329]], "relaxed_in": "r²SCAN", "starting_structure": "a calculated one from the Open Quantum Materials Database", "slab": {"atoms": 140, "thickness_A": 19.2, "surface_cell": {"a": 7.78, "b": 11.92, "gamma": 99.4}}}, "values": {"surface_energy_J_per_m2": 0.87, "ionisation_energy_eV": 4.6, "electron_affinity_eV": 2.58, "ionisation_energy_hse06_eV": 5.31, "electron_affinity_hse06_eV": 2.22, "gap_at_face_eV": 2.02, "tensile_surface_stress_averaged_over_directions_N_per_m": 0.0, "outer_atoms_move_out_from_slab_middle_A": {"Sr": -0.19}}, "ground_state": {"method": "r²SCAN", "program": "dft", "energy_above_hull_meV_per_atom": 53, "magnetic_order": "none"}, "notes_on_the_results": {"notes": ["The surface energy isn't converged with thickness: a thinner slab gives 0.94 J/m².", "Relaxed in a learned potential, the crystal itself gains a little by distorting, which may have lowered this surface energy by up to 0.07 J/m².", "The surface stress isn't converged with thickness: a thinner slab gives 0.8 N/m.", "Another cut of this face gives 0.88 J/m², as the mean of its two sides."]}, "run_times": {"this_property": ["The learned potential PET-OMat, first guess at the structure, which DFT may not use (14 atoms): 10 s on 4 vCPUs (AMD EPYC).", "The learned potential PET-OMat, screening and relaxations of candidate slabs, 4 runs (at most 128 atoms): from 49 s (1 face) to 9.5 min (13 faces) on 16 vCPUs (AMD EPYC), summing to 14 min.", "r²SCAN relaxation in a fixed cell, 9 runs (cell with vacuum): from 10 s (28 atoms, 25 k-points, 2 steps) to 2.2 min (140 atoms, 6 k-points, 8 steps) on 16 vCPUs (AMD EPYC), summing to 7.8 min.", "r²SCAN relaxation in a fixed cell (14 atoms, 25 k-points, cell with vacuum, 4 steps): 17 s on 4 vCPUs (AMD EPYC).", "r²SCAN single point, 10 runs (cell with vacuum): from 20 s (84 atoms, 4 k-points) to 92 s (140 atoms, 6 k-points) on 16 vCPUs (AMD EPYC), summing to 6.5 min.", "r²SCAN single point, 12 runs: from 10 s (14 atoms, 16 k-points, cell with vacuum) to 59 s (42 atoms, 8 k-points, cell with vacuum) on 4 vCPUs (AMD EPYC), summing to 4.9 min.", "r²SCAN single point with band energies, 5 runs (cell with vacuum): from 17 s (28 atoms, 36 k-points, bands at 23 k-points) to 1.8 min (140 atoms, 6 k-points, bands at 17 k-points) on 16 vCPUs (AMD EPYC), summing to 5.9 min.", "r²SCAN single point with band energies (14 atoms, 49 k-points, bands at 1 k-point): 8 s on 4 vCPUs (AMD EPYC).", "HSE06 single point with band energies (14 atoms, 49 k-points, bands at 2 k-points): 9 s on 16 vCPUs (AMD EPYC).", "HSE06 single point, 5 runs (cell with vacuum): from 15 s (14 atoms, 16 k-points) to 2.6 min (84 atoms, 4 k-points) on 16 vCPUs (AMD EPYC), summing to 6.8 min.", "Together these used 11 vCPU-hours.", "These runs were for 5 cuts of its faces together."]}}